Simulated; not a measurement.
{"formula": "Sc2SnTe4", "space_group": "C2/m", "property": "band gap under pressure", "method": {"name": "r²SCAN+rVV10, from cells of slightly less and more volume with the shape and atoms relaxed, at 0 K", "program": "dft", "known_error": "In our tests of r²SCAN on nine mostly stiff crystals without moments, the gap's dE/d ln V was on average 1.0 eV from the measured one and its dE/dP 7 meV per GPa, though a soft crystal's error per GPa can be many times that."}, "caution": "Some of these results are doubtful; see the notes after them.", "structure": {"cell": {"a": 16.125, "b": 4.199, "c": 7.226, "beta": 114.55}, "sites": [["Sc", "4i", 0.259, 0, 0.278], ["Sn", "2a", 0, 0, 0], ["Te", "4i", 0.129, 0, 0.4681], ["Te", "4i", 0.3565, 0, 0.0145]], "relaxed_in": "r²SCAN+rVV10", "starting_structure": "a calculated one from the Alexandria database"}, "values": {"gap_slope_with_pressure_meV_per_GPa": -72.4, "gap_slope_with_log_volume_eV": 2.82, "least_direct_gap_slope_with_log_volume_eV": 3.0, "hydrostatic_bulk_modulus_GPa": 39.0}, "ground_state": {"method": "r²SCAN+rVV10", "program": "dft", "energy_above_hull_meV_per_atom": 44, "band_gap_eV": 0.09, "band_gap_with_spin_orbit_eV": 0.0, "magnetic_order": "none"}, "notes_on_the_results": {"notes": ["With 1% less and more volume (steps of 0.01 in ln V), and the shape and atoms relaxed, the pressure changes by +0.40 and −0.38 GPa, which is a bulk modulus of 39.0 GPa. Each 1% of volume changes a by 0.42%, b by 0.28% and c by 0.32%, and the angles too.", "The r²SCAN+rVV10 gap changes by −28 meV when squeezed and by +28 meV when stretched, so dE/d ln V is 2.82 eV and dE/dP is −72.4 meV per GPa.", "The least direct gap changes by −30 meV when squeezed and by +30 meV when stretched, so its dE/d ln V is 3.00 eV and its dE/dP is −76.9 meV per GPa.", "Spin–orbit coupling closes the gap in r²SCAN+rVV10, so these values, which leave it out, may be far off.", "The remaining notes are on the crystal's structure and ground state.", "In r²SCAN+rVV10, a gap as narrow as this crystal's is often half the real one, or less."]}, "run_times": {"this_property": ["r²SCAN+rVV10 relaxation in a fixed cell, 7 runs (7 atoms, 432 k-points): from 12 s (1 step) to 34 s (4 steps) on 16 vCPUs (AMD EPYC), summing to 2.9 min.", "r²SCAN+rVV10 single point with band energies, 3 runs (7 atoms): from 10 s to 14 s (both of those: 192 k-points, bands at 283 k-points) on 16 vCPUs (AMD EPYC), summing to 34 s.", "Together these used 55 vCPU-minutes."]}}